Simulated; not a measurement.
{"material": "amorphous Hf₃₆La₂₇Al₂₀Lu₁₇ oxynitride with 11% N", "family": "amorphous high-κ oxides", "design": {"base": "Hf", "second": "Lu", "second_percent": 17, "third": "Al", "third_percent": 20, "fourth": "La", "fourth_percent": 27, "nitrogen": 11}, "nominal_atomic_percent": {"Al": 7.71, "Hf": 13.89, "La": 10.41, "Lu": 6.56, "N": 6.76, "O": 54.67}, "method": "One cell of this glass, which learned potentials quenched from the melt and DFT then relaxed. One cell's values scatter about the glass's. Springs kept the hot anions from pairing. So fast a quench leaves more disorder than a real glass has, and the composition may really crystallise or unmix. VASP then calculated the cells in r²SCAN+rVV10 at one k-point, without spin. A cell counts as relaxed if no force is over 0.15 eV/Å. A learned potential proposes how the ions follow a strain or a field, and directions in which it slides are pinned. That can leave one cell's modulus a fifth too high. The moduli are Voigt's averages, an upper bound. Neighbours are counted within 1.32 times the cation's usual distance to its three nearest anions, and their means are over the cations. The mean bond length averages each kind of bond's median. The formation energy is from the elements' crystals and molecules, whose runs had their own cutoff and k-meshes, with no correction. The electrons' responses are plain r²SCAN's. The spectrum is of independent electrons on a finer mesh, with the empty bands raised by HSE06's shift. Tauc's line is fitted where α is 30,000 to 200,000 per cm, and no gap is given where it ends well below the cells' lowest transitions. The index is at 633 nm, from ε∞ in a finite field, with that spectrum's dispersion.", "check_against_measurements": {"summary": "Against measurements on dense films and bulk glasses of oxides and oxynitrides, this method's mean error, and its root-mean-square error in a change, were: density 1% low and 5% (45 cases); Young's modulus 18% low and 21% (29 cases); index 1% high and 3% (34 cases); dielectric constant κ 3% low and 37% (76 cases); Tauc gap 13% low and 23% (31 cases, and 1 with no value). Over amorphous materials of all sorts, they were 1% high and 2% for 50 bond lengths, and 1% high and 13% for 53 coordination numbers. No formation energy or thermal conductivity was compared.", "properties": {"density": {"bar": "met", "least_change_taken_as_resolved": "12%"}, "Young's modulus": {"bar": "missed, with an error in a change of 21% (23% among films), against a bar of 11% and 64% for predicting no change", "least_change_taken_as_resolved": "26%"}, "refractive index": {"bar": "missed, with an error in a change of 4.1% among films, against a bar of 3.5% and 19% for predicting no change", "least_change_taken_as_resolved": "7%"}, "dielectric constant κ": {"bar": "missed, with an error in a change of 37% (45% among films), against a bar of 15% and 90% for predicting no change", "least_change_taken_as_resolved": "57%"}, "Tauc gap": {"bar": "missed, with an error in a change of 23%, against a bar of 9% and 39% for predicting no change", "least_change_taken_as_resolved": "26%"}, "mean bond length": {"bar": "missed, with an error in a change of 2.7% among films, against a bar of 2% and 22% for predicting no change", "least_change_taken_as_resolved": "4%"}, "mean coordination number": {"bar": "missed, with an error in a change of 13% (15% among films), against a bar of 10% and 69% for predicting no change", "least_change_taken_as_resolved": "17%"}}}, "atoms_in_the_cell": {"Al": 7, "Hf": 14, "La": 10, "Lu": 7, "N": 6, "O": 55}, "density_g_per_cm3": 7.554, "youngs_modulus_gpa": 125.938, "mean_coordination": 5.947, "mean_bond_length_angstrom": 2.211, "formation_energy_ev_per_atom": -3.451, "static_dielectric_constant": 19.313, "refractive_index": 2.057, "tauc_gap_ev": 4.288, "bulk_modulus_gpa": 110.126, "shear_modulus_gpa": 48.09, "electronic_dielectric_constant": 4.087, "hse06_gap_between_levels_at_gamma_ev": 4.259, "failures": [], "structure_from_the_learned_potential": {"cubic_cell_side_angstrom": 11.169, "positions_angstrom": {"Al": [[8.655, 10.589, 1.822], [9.64, 2.275, 1.533], [2.981, 11.002, 4.58], [0.198, 10.931, 8.906], [5.991, 3.953, 2.047], [0.983, 1.647, 3.362], [2.557, 7.804, 0.451]], "Hf": [[5.504, 7.781, 9.535], [8.404, 10.855, 6.924], [5.151, 2.473, 9.825], [9.385, 2.266, 8.926], [6.773, 2.731, 7.341], [4.074, 10.293, 0.46], [1.909, 7.725, 8.577], [3.176, 7.651, 3.563], [10.869, 7.941, 2.449], [6.896, 10.69, 9.81], [0.8, 10.709, 1.217], [6.37, 5.813, 4.792], [1.562, 5.463, 6.125], [8.1, 8.592, 4.658]], "La": [[9.43, 5.897, 6.857], [0.455, 9.247, 5.8], [6.692, 7.754, 1.335], [7.962, 5.052, 10.131], [3.654, 10.969, 7.986], [9.257, 2.814, 4.898], [1.17, 2.412, 10.555], [6.21, 0.361, 3.869], [9.508, 8.313, 10.135], [1.051, 2.116, 6.81]], "Lu": [[5.156, 8.443, 6.387], [4.276, 4.716, 7.787], [1.567, 4.886, 2.676], [3.678, 1.961, 1.913], [8.972, 5.581, 2.747], [4.112, 3.373, 4.688], [3.409, 5.115, 11.131]], "N": [[7.252, 1.472, 9.056], [2.391, 5.902, 4.401], [9.429, 9.802, 5.642], [8.566, 3.653, 7.662], [10.105, 0.666, 7.827], [7.308, 7.273, 10.202]], "O": [[6.077, 4.1, 8.992], [9.758, 3.556, 2.722], [3.081, 8.986, 10.179], [11.11, 11.131, 10.655], [4.86, 0.177, 1.942], [8.205, 10.276, 0.154], [3.814, 9.465, 4.589], [8.222, 4.86, 4.711], [3.107, 8.739, 7.357], [4.134, 1.162, 4.773], [5.573, 2.529, 3.04], [4.79, 2.081, 7.829], [7.346, 7.223, 6.028], [2.016, 11.117, 6.058], [7.378, 4.826, 1.392], [0.975, 8.688, 0.877], [5.609, 9.606, 8.424], [8.247, 9.783, 8.619], [9.15, 7.52, 1.291], [9.624, 2.72, 10.978], [0.513, 7.104, 6.874], [0.409, 9.207, 8.574], [5.188, 6.746, 7.869], [7.296, 6.956, 3.394], [1.302, 8.457, 3.692], [3.421, 3.578, 9.584], [5.684, 4.172, 6.069], [0.148, 1.555, 1.771], [9.629, 6.268, 9.076], [3.583, 8.767, 1.701], [2.527, 0.563, 0.546], [2.283, 3.641, 1.018], [2.705, 6.451, 1.746], [4.729, 6.743, 11.072], [4.844, 0.504, 10.17], [2.582, 5.965, 7.818], [10.301, 10.03, 2.191], [5.751, 9.394, 11.041], [8.495, 1.12, 2.247], [5.221, 4.958, 3.293], [11.061, 4.353, 5.873], [11.051, 5.979, 2.215], [2.289, 2.862, 3.477], [1.936, 0.166, 3.141], [4.826, 7.143, 4.766], [1.692, 0.741, 8.759], [6.702, 9.88, 5.682], [9.807, 7.509, 4.137], [2.798, 3.765, 6.381], [1.994, 6.641, 10.34], [7.499, 1.401, 5.942], [7.575, 9.679, 2.922], [0.084, 3.093, 8.722], [0.001, 1.624, 4.751], [5.03, 3.371, 0.608]]}}, "structure_relaxed_by_dft": {"cubic_cell_side_angstrom": 11.126, "positions_angstrom": {"Al": [[8.635, 10.626, 1.863], [9.646, 2.342, 1.537], [2.992, 10.921, 4.5], [0.165, 10.891, 8.851], [6.001, 3.955, 2.016], [0.896, 1.552, 3.364], [2.543, 7.743, 0.469]], "Hf": [[5.475, 7.767, 9.51], [8.369, 10.805, 6.901], [5.168, 2.465, 9.815], [9.36, 2.285, 8.889], [6.725, 2.744, 7.296], [4.059, 10.226, 0.473], [1.9, 7.678, 8.554], [3.183, 7.499, 3.529], [10.839, 7.965, 2.459], [6.876, 10.688, 9.802], [0.783, 10.69, 1.168], [6.334, 5.784, 4.77], [1.541, 5.408, 6.08], [8.057, 8.567, 4.644]], "La": [[9.388, 5.918, 6.807], [0.509, 9.226, 5.799], [6.657, 7.766, 1.341], [7.949, 5.064, 10.092], [3.635, 10.943, 7.999], [9.206, 2.799, 4.863], [1.211, 2.42, 10.486], [6.19, 0.409, 3.878], [9.477, 8.316, 10.119], [1.033, 2.076, 6.746]], "Lu": [[5.118, 8.42, 6.36], [4.235, 4.683, 7.773], [1.376, 4.755, 2.646], [3.653, 1.881, 2.03], [8.969, 5.624, 2.73], [3.972, 3.546, 4.597], [3.435, 5.072, 0.049]], "N": [[7.22, 1.519, 9.051], [2.451, 5.65, 4.338], [9.409, 9.661, 5.711], [8.538, 3.651, 7.593], [10.066, 0.689, 7.76], [7.299, 7.281, 10.15]], "O": [[6.062, 4.101, 8.952], [9.966, 3.62, 2.717], [3.103, 8.908, 10.138], [11.012, 11.102, 10.585], [4.885, 0.128, 1.937], [8.162, 10.332, 0.201], [3.859, 9.401, 4.547], [8.178, 4.839, 4.655], [3.066, 8.718, 7.32], [4.039, 1.215, 4.481], [5.598, 2.585, 3.05], [4.768, 2.063, 7.807], [7.282, 7.183, 6.006], [2.089, 11.097, 6.014], [7.426, 4.784, 1.388], [0.993, 8.67, 0.88], [5.605, 9.579, 8.377], [8.237, 9.79, 8.623], [9.086, 7.576, 1.308], [9.59, 2.766, 10.941], [0.504, 7.069, 6.796], [0.396, 9.165, 8.545], [5.135, 6.718, 7.866], [7.242, 6.975, 3.397], [1.338, 8.303, 3.731], [3.407, 3.558, 9.573], [5.626, 4.16, 6.018], [0.14, 1.528, 1.735], [9.621, 6.28, 9.039], [3.62, 8.66, 1.708], [2.524, 0.534, 0.54], [2.306, 3.562, 1.075], [2.645, 6.376, 1.752], [4.761, 6.702, 11.072], [4.84, 0.497, 10.155], [2.543, 5.938, 7.773], [10.271, 10.023, 2.215], [5.74, 9.366, 10.991], [8.5, 1.215, 2.315], [5.205, 5.029, 3.185], [11.01, 4.309, 5.801], [10.991, 6.047, 2.062], [2.132, 2.796, 3.523], [1.872, 0.082, 3.105], [4.728, 7.012, 4.839], [1.665, 0.733, 8.725], [6.698, 9.858, 5.659], [9.759, 7.449, 4.118], [2.753, 3.719, 6.388], [2.015, 6.586, 10.307], [7.464, 1.397, 5.917], [7.562, 9.705, 2.946], [0.097, 3.1, 8.672], [11.022, 1.46, 4.744], [5.053, 3.354, 0.6]]}}, "run_times": ["melt and quench on the learned potential PET-MAD-S 1.6 (with VASP's single points, to correct its pressure), 6 runs (99 to 101 atoms): 7,133 to 8,996 s each on 4 vCPUs (AMD EPYC).", "r²SCAN+rVV10 relaxation in VASP, 6 runs (99 to 101 atoms): 2,982 to 6,614 s each on 16 vCPUs (AMD EPYC).", "r²SCAN response to a field in VASP, 4 runs (99 to 101 atoms): 1,639 to 5,977 s each on 16 vCPUs (AMD EPYC, Intel Xeon).", "r²SCAN+rVV10 force constants in VASP, 4 runs (99 to 101 atoms): 990 to 2,693 s each on 16 vCPUs (AMD EPYC).", "r²SCAN+rVV10 elastic constants in VASP, 6 runs (99 to 101 atoms): 1,784 to 3,655 s each on 16 vCPUs (AMD EPYC, Intel Xeon).", "HSE06 levels in VASP, 4 runs (99 to 101 atoms): 401 to 785 s each on 16 vCPUs (AMD EPYC, Intel Xeon).", "r²SCAN optical spectrum in VASP, 4 runs (99 to 101 atoms): 1,084 to 1,479 s each on 16 vCPUs (AMD EPYC, Intel Xeon)."]}